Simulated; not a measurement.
{"formula": "CaNi6As4", "space_group": "P-6m2", "property": "optical response and colour of a metal", "method": {"name": "r²SCAN", "program": "dft", "known_error": "In our tests on 21 metals, its reflectance near 633 nm missed the measured one by 4 percentage points in the median, but by 19 to 28 in copper, TiN and AuAl₂, and in an earlier test by 38 in VN."}, "notes": ["The spectrum is that of independent particles, without local fields or spin–orbit coupling. The free electrons' damping isn't calculated, but taken as 0.1 eV. The transitions between bands are smeared by 0.1 eV, and their lifetimes, which would smooth peaks and dips, are left out.", "A reflectance is a flat surface's at normal incidence, and the colour is that of its mirror reflection in daylight. They and ε are means over polarisations. The film is free-standing and has that mean ε, and the sunlight is AM1.5G. The sphere is far smaller than the wavelength, and a value for a range is a mean over photon energy. The dip is the lowest clear local minimum from 390 to 750 nm, and its place is only rough.", "The lowest plasmon is taken as the first energy at which ε₁ rises through zero with an ε₂ under 2, or under 5 if that zero is sharp. The strongest peak of energy loss can lie far higher. Over 8 eV ε₁ often grazes zero, so the plasmon can be many eV wide, and another zero could have counted. Its energy hasn't been tested against measurement."], "structure": {"cell": {"a": 6.839, "c": 3.713}, "sites": [["Ca", "1a", 0, 0, 0], ["Ni", "3j", 0.5395, 0.4605, 0], ["Ni", "3k", 0.205, 0.795, 0.5], ["As", "1c", "1/3", "2/3", 0], ["As", "3k", 0.8137, 0.1863, 0.5]], "relaxed_in": "r²SCAN", "starting_structure": "a calculated one from the Alexandria database"}, "values": {"unscreened_plasma_energy_of_free_electrons_eV": 3.54, "least_unscreened_plasma_energy_over_polarisations_eV": 3.3, "polarisation_of_plasmon_and_onset": "along c", "lowest_plasmon_eV": 18.56, "interband_onset_eV": null, "reflectance_percent": {"450 nm": 41, "550 nm": 45, "633 nm": 47, "650 nm": 48}, "permittivity_at_633_nm": {"ε1": 0.18, "ε2": 14}, "dip_in_reflectance": {"wavelength_nm": 410, "reflectance_percent": 38}, "interband_ε2": {"0.5 eV": 93, "0.75 eV": 44, "1 eV": 32, "1.25 eV": 21, "1.5 eV": 17, "2 eV": 13, "3 eV": 10, "5 eV": 8.4}, "colour_CIELAB": {"L*": 73, "a*": -1, "b*": 4, "C*": 4}, "sunlight_absorbed_by_an_opaque_piece_percent": 45, "daylight_through_a_10_nm_film_percent": 33, "width_of_hyperbolic_range_eV": 0.0, "absorption_of_a_small_sphere_in_water_um2_per_um3": {"400 to 700 nm": 18, "700 to 1350 nm": 7.2}, "mean_interband_ε2_from_800_to_2500_nm": 37}, "ground_state": {"method": "r²SCAN", "program": "dft", "energy_above_hull_meV_per_atom": 61, "magnetic_order": "none"}, "notes_on_the_results": {"notes": ["The free electrons' plasma energy is 3.54 eV (3.3 across c and 4.0 along c). The plasmon is given for light polarised along c, where the crystal conducts best. That polarisation's ε₁ first rises through zero at 1.68 eV, but with an ε₂ of 13 that is too damped to count as a plasmon. The lowest zero that is sharp, or has little loss, is the plasmon at 18.56 eV.", "Up to 8 eV, the mean ε₂ of the transitions between bands has a local peak of 7.6 at 7.6 eV. For light polarised along c, the ε₂ of the transitions between bands is already over 1 at 0.3 eV, the lowest energy that is looked at, so no onset is given. A clear window, in which it stays under 1 just above the plasmon, is looked for only where the plasmon lies under 5 eV.", "At 633 nm, by axis, ε is −0.55 + 14i across c and 1.6 + 14i along c. Depending on the polarisation, it reflects 48% across c and 45% along c, a contrast of 3 points.", "The absorption of a small sphere of it in water has no strong, clear peak between 0.5 and 5 eV, but rises to 53 μm² per μm³ by 5 eV. The sphere's plasmon needs ε₁ near −3.5 and a small ε₂.", "From 3.70 eV to 4.72 eV, ε₁ is negative for one polarisation and positive for another, and that is the widest of several such stretches. But to count as hyperbolic it has to be larger in size than ε₂ in both, and no such range is 0.05 eV wide. Within that stretch it comes nearest at 4.36 eV, where ε is −1.3 + 8.5i across c and 3.5 + 8.9i along c."]}, "run_times": {"this_property": ["r²SCAN single point with independent-particle optics (11 atoms, 588 k-points, 174 bands, k·p interpolation between the k-points): 2.7 min on 4 vCPUs (AMD EPYC)."]}}